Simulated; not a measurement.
{"formula": "In2USnBr8", "space_group": "P-1", "property": "magnetic ground state among collinear orders", "method": {"name": "r²SCAN+U (U = 1 eV on uranium)", "program": "dft", "known_error": "On oxides and halides of Ce and uranium we have tested it on only two measured magnets, which are too few to give its error."}, "notes": ["The moments are spins alone, and a site's is that within a sphere whose radius is about 0.4 of its atom's shortest bond.", "A label such as Br1 counts that element's sites, in the structure's order.", "The values with spin–orbit coupling rest on a further run, with no atom moved and the spins started along c. All the others leave it out. A small change in an actinide's spin doesn't show that the coupling matters little.", "The moments on uranium are the spins alone, without the orbital moment, which opposes the spin and is usually as large or larger. The real moments on uranium, and their order, may be quite different, or they may vanish.", "In our tests on UO₂, CeO₂ and CeF₃, the gap in r²SCAN+U was about 1 to 3 eV too narrow (against the measured gaps in Chen and Kaltsoyannis, J. Phys. Chem. C 126, 11426, 2022; Lukens et al., Chemical Science, 2023; and Itoh et al., Journal of Luminescence, 2009)."], "caution": "Some of these results are doubtful; see the notes after them.", "values": {"magnetic_order": "ferromagnetic", "kind_of_order_is_decided_in_this_method": false, "net_moment_μB_per_formula_unit": 2.0, "magnetisation_T": 0.05, "site_moments_μB": {"U": 1.97, "Br1": -0.04}, "with_spin_orbit": {"sizes_of_spin_moments_μB": {"U": 1.86}, "net_spin_moment_μB_per_formula_unit": 1.9}, "without_it_on_the_same_k_points": {"sizes_of_spin_moments_μB": {"U": 1.97}, "net_spin_moment_μB_per_formula_unit": 2.0}, "list_of_orders": [{"order": "spins opposed in all of the U–U pairs at 7.24 Å, none at 8.04 Å and all at 8.79 Å", "energy_meV_per_magnetic_atom": -1.7}, {"order": "spins opposed in none of the U–U pairs at 7.24 Å, none at 8.04 Å and all at 8.79 Å", "energy_meV_per_magnetic_atom": -0.3}, {"order": "spins opposed in all of the U–U pairs at 7.24 Å, all at 8.04 Å and none at 8.79 Å", "energy_meV_per_magnetic_atom": -0.1}, {"order": "parallel spins", "energy_meV_per_magnetic_atom": 0}]}, "structure": {"cell": {"a": 7.238, "b": 8.035, "c": 8.794, "alpha": 75.48, "beta": 73.11, "gamma": 74.02}, "sites": [["In", "2i", 0.4347, 0.3755, 0.7688], ["U", "1a", 0, 0, 0], ["Sn", "1b", 0, 0, 0.5], ["Br", "2i", 0.1785, 0.6498, 0.0525], ["Br", "2i", 0.2198, 0.6335, 0.5255], ["Br", "2i", 0.2495, 0.071, 0.1594], ["Br", "2i", 0.2562, 0.0623, 0.6872]], "relaxed_in": "r²SCAN+U (U = 1 eV on uranium)", "starting_structure": "a calculated one from the Alexandria database"}, "ground_state": {"method": "r²SCAN+U", "program": "dft", "energy_above_hull_meV_per_atom": 65}, "notes_on_the_results": {"notes": ["By their coarse meshes of k-points, the list's energies can be several meV off.", "The crystal's relaxation moved far from the starting structure.", "The crystal's relaxation began in space group P2/m with 12 atoms in the primitive cell, and didn't keep that symmetry.", "The magnetic order is undecided, since the lowest states are too close to rank with confidence. One of them has opposed spins and no net moment, and the values are for another.", "This is the lowest state found from 13 collinear starts. The list's distances and energies, per U, are from rougher runs with fewer k-points, on the structure relaxed from parallel spins. With the full k-points, and relaxed only where that promised a gain, the best other state lies within 0.1 meV per U of it. The list leaves out further states, from +0.3 up.", "The electrons with a U may settle in several states, and this is the lowest that a search found in this cell. The orbitals with a U have less symmetry than the starting structure, and the atoms were free to follow. An order of f orbitals can distort a crystal far more here than it really does."]}}